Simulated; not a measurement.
{"formula": "Bi2OSe2", "space_group": "P4/nmm", "property": "lattice thermal conductivity", "of": {"temperature_K": 600}, "method": {"name": "the phonons' Boltzmann equation with three-phonon, four-phonon and isotope scattering, and wave-like tunnelling between branches, on forces from r²SCAN+rVV10", "program": "The DFT code, phono3py 4.13 and FourPhonon 1.3, with our own scripts for the force constants", "known_error": "In our tests near 300 K, some in PBEsol, crystals that were too anharmonic for this method or had imaginary modes came out at 0.3 to 4 times the measured value."}, "notes": ["The crystal is taken as perfectly ordered, and any mixing of its elements on one kind of site, as in a solid solution, would usually lower the conductivity, and greatly if their masses differ widely.", "An element's sites are numbered in the order in which the structure lists them.", "Wavevectors q are in the reciprocal axes of the conventional cell.", "The vibrations are calculated without spin–orbit coupling, which can shift them with such heavy atoms.", "The remaining notes are on the crystal's structure and ground state.", "The ground state's two gaps alone don't show whether spin–orbit coupling has inverted the bands.", "Without spin–orbit coupling, the gap in r²SCAN+rVV10 of a compound of Pb, Bi or Po can be far wider than the real one, as it is in PbTe and Bi₂Te₃.", "With spin–orbit coupling a gap in r²SCAN+rVV10 is usually too narrow, unless the bands are inverted, so it needn't be nearer the real one than the gap without."], "caution": "Some of these results are doubtful; see the notes after them.", "values": {"conductivity_W_per_m_K": null}, "structure": {"origin_choice": 2, "cell": {"a": 4.04, "c": 14.621}, "sites": [["Bi", "2c", 0.25, 0.25, 0.0835], ["Bi", "2c", 0.25, 0.25, 0.6365], ["O", "2a", 0.75, 0.25, 0], ["Se", "2c", 0.25, 0.25, 0.3999], ["Se", "2c", 0.25, 0.25, 0.8168]], "relaxed_in": "r²SCAN+rVV10", "starting_structure": "a calculated one from the Materials Project"}, "ground_state": {"method": "r²SCAN+rVV10", "program": "dft", "energy_above_hull_meV_per_atom": 32, "magnetic_order": "none"}, "notes_on_the_results": {"notes": ["The conductivity isn't settled, since at 600 K the calculated widths of its phonons are on average 13.4% of their frequencies, and we trust this perturbation theory only up to 8%. The fitted force constants give no imaginary phonon.", "Much of the heat would pass by tunnelling between modes, which this method overestimates in a crystal of weakly bound layers, chains or molecules. The solution itself came to 0.96 W/(m K), as a mean over directions. That and the figures below may be far off, and count as no values. In our tests, crystals that were too anharmonic mostly came out at 0.4 to 0.9 times their measured conductivities, but CuI at 4 times. The force constants were fitted to the forces in 82 randomly displaced supercells, with Born charges found by perturbation theory with r²SCAN.", "By direction, the solution came to 1.30 W/(m K) in the plane of a and b, and 0.28 along c. The lowest isn't settled, since much of it is tunnelling between modes, which this method overestimates across weakly bound layers or chains.", "The heat capacity is 1.71 MJ/(m³ K). In displacements as large as classical thermal motion's, the cubic forces are 27% of the harmonic ones. The strongest bonds set that figure, which says little of a loosely held atom. Over all the modes, most of which carry little heat, the phonons' widths are on average 13.4% of their frequencies. Four-phonon collisions make 24% of the scattering of those that carry the heat.", "Half of the heat is carried by phonons below 55 cm⁻¹, and nine tenths below 149, in a spectrum that reaches 478. Half is carried by free paths of over 2.2 nm, in modes that hold 6.1% of the heat capacity. Half is carried by phonons that are faster than 1.7 km/s, and half by those that live longer than 1.4 ps. These medians follow whichever modes still carry the heat, so more scattering can raise them.", "By frequency, in steps of 25 cm⁻¹ from zero, the shares of the heat are 22, 25, 16, 7, 11, 10, 3, 0, 1 and 1%, with 5% above 250. By branch, counted from the lowest at each wavevector, the first 6 carry 14, 10, 11, 5, 7 and 4%, and the other 24 together 50%.", "These are the 8 modes with the largest shares of the heat on this mesh of 1,125 wavevectors, each with its number of equivalent wavevectors, its frequency, speed and lifetime, and their joint share: branch 1 at q = (1/15, 0, 0), ×4, 7 cm⁻¹, 1.5 km/s, 67 ps, 2.6%; branch 1 at q = (1/15, 0, 1/5), ×8, 9 cm⁻¹, 1.5 km/s, 21 ps, 1.3%; branch 3 at q = (1/15, 0, 0), ×4, 20 cm⁻¹, 3.5 km/s, 5.7 ps, 1.2%; branch 3 at q = (1/15, 0, 1/5), ×8, 22 cm⁻¹, 2.9 km/s, 4.6 ps, 1.0%; branch 1 at q = (1/15, 1/15, 0), ×4, 10 cm⁻¹, 1.6 km/s, 29 ps, 1.0%; branch 2 at q = (1/15, 1/15, 1/5), ×8, 13 cm⁻¹, 1.6 km/s, 15 ps, 1.0%; branch 3 at q = (0, 0, 1/5), ×2, 10 cm⁻¹, 2.3 km/s, 30 ps, 1.0%; branch 2 at q = (1/15, 0, 1/5), ×8, 15 cm⁻¹, 2.1 km/s, 7.5 ps, 0.9%. The modes nearest Γ also stand for the longer waves that the mesh misses, so their shares, and those of the lowest frequencies, depend on the mesh. The four-phonon rates are sampled at random, so the lifetime and share of a mode that is scattered mostly that way can be far off.", "It would be 29% higher without four-phonon scattering, the same with one isotope of each element, and 4% lower by relaxation times, which treat every collision as resisting the flow. Tunnelling between modes gives 24% of it, or 0.23 W/(m K), which is left out of the shares of the heat above. Our own correction for the longest sound waves, which phono3py's mesh samples poorly, gives 4% of the conductivity. In grains of 100 nm, whose walls scatter every phonon, it is 0.91 W/(m K), or 95% as much. Of the heat in those grains, tunnelling aside, half is carried below 59 cm⁻¹ and nine tenths below 150, and the lowest three branches carry 30%. Tunnelling isn't calculated again for the mean values without four-phonon scattering, with one isotope of each element and in grains, but is held at 0.23 W/(m K).", "By the fitted force constants, the lowest optical mode at Γ is 17 cm⁻¹, moving the atoms mostly perpendicular to c, with 82% of its kinetic energy on Bi (51% on Bi1 and 31% on Bi2) and 17% on Se (16% on Se1); and the lowest mode of the waves that double the cell, at Z, is 9 cm⁻¹, moving the atoms mostly perpendicular to c, with 81% of its kinetic energy on Bi (70% on Bi1 and 12% on Bi2) and 15% on Se (14% on Se2). Under 40 cm⁻¹ the fit can be off by tens of cm⁻¹, and can hide a weak instability.", "At 600 K its phonons are strongly damped. Heat then also shifts their frequencies, which is left out, and can change the value by a third or more.", "In its harmonic spectrum, by frozen waves, a mode at Γ or on the zone's boundary is too soft, beside the calculation's noise, to be sure of its frequency or that it's real."]}, "run_times": {"this_property": ["Drawing of randomly displaced supercells: 1 s on 4 vCPUs (Intel Xeon).", "r²SCAN+rVV10 single point, 86 runs: from 13 s (30 atoms, 12 k-points) to 72 s (50 atoms, 24 k-points) on 16 vCPUs (AMD EPYC), summing to 50 min.", "r²SCAN DFPT permittivity and Born charges with their ground state (10 atoms, 128 k-points, 1,024-point k-mesh for the density and further k-points of its own for the field's response): 67 s on 16 vCPUs (AMD EPYC).", "phono3py and FourPhonon, phonon Boltzmann transport with three-phonon scattering and randomly sampled four-phonon processes, after a fit of force constants to given forces (10 atoms, 1,125 three-phonon q-points): 3.3 min on 16 vCPUs (Intel Xeon).", "Together these used 15 vCPU-hours."]}}